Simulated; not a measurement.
{"subject": "BAs with C on 3.12% of the As sites (1.1×10²¹ cm⁻³)", "series": ["Dopants on 3.12% of the As sites of BAs (1.1×10²¹ cm⁻³)", "C on As in BAs"], "host": {"name": "BAs", "space_group": "F-43m", "conventional_vectors_ang": {"a": [4.784, 0.0, 0.0], "b": [0.0, 4.784, 0.0], "c": [0.0, 0.0, 4.784]}, "about": "Its lattice was relaxed beforehand in our DFT code, with r²SCAN.", "conduction_edge_at": "0.80 of the way from Γ to X", "valence_edge_at": "Γ"}, "cell": {"about": "One neutral dopant in a periodic cell with the undoped lattice, so the dopants form an ordered array, all of them substitutional, with no pairs, clusters or compensating defects. It doesn't show whether so much can be dissolved, or how much of it would be active in a real sample. In particular, one neutral dopant can't form a negative DX centre by taking another's electron.", "formula": "B32As31C", "nearest_dopants_apart_ang": 9.6, "vectors_ang": [[9.569, 0.0, 0.0], [0.0, 9.569, 0.0], [0.0, 0.0, 9.569]]}, "structure": {"method": "r²SCAN in VASP 6.6.1 (our patched build), on a k-mesh of 3×3×3, through Γ, with our own optimiser. PBEsol first relaxed 6 starts with no symmetry in a cell of 64 atoms: the dopant on its site, with its neighbours moved out or in, with a bond broken in either of two ways, and shaken. r²SCAN then relaxed the lowest few there, each with the symmetry that it nearly had, and the best once more with no symmetry and a bond stretched. A form with less symmetry is taken only if it's lower by about 0.03 eV. In r²SCAN, a dopant whose valence differs from the replaced atom's began with a moment, and unless one is given lost it, or was lower without it. A hybrid's own relaxation, which wasn't run, might trap a carrier that this leaves free.", "site": "As site, beside 4 B", "point_group": "-43m", "keeps_the_site's_symmetry": true, "dopant's_move_ang": 0.0, "bonds_ang": ["B 1.729", "B 1.729", "B 1.729", "B 1.729"], "the_replaced_atom's_bonds_ang": ["B 2.072", "B 2.072", "B 2.072", "B 2.072"], "atoms_near_the_dopant_ang": ["C 0.000 0.000 0.000", "B 0.998 -0.998 0.998", "B 0.998 0.998 -0.998", "B -0.998 -0.998 -0.998", "B -0.998 0.998 0.998", "As 0.005 2.342 2.342", "As -0.005 2.342 -2.342", "As -0.005 -2.342 2.342", "As 0.005 -2.342 -2.342", "As 2.342 0.006 2.342", "As 2.342 -0.005 -2.342", "As 2.342 2.342 0.006", "As 2.342 -2.342 -0.005", "As -2.342 -0.005 2.342", "As -2.342 0.006 -2.342", "As -2.342 2.342 -0.005", "As -2.342 -2.342 0.006", "B 1.199 -1.199 -3.584", "B 1.199 1.199 3.584", "B 1.199 3.584 1.199", "B 1.199 -3.584 -1.199", "B 3.584 -1.199 -1.199", "B 3.584 1.199 1.199", "B -3.584 -1.199 1.199", "B -3.584 1.199 -1.199", "B -1.199 -1.199 3.584", "B -1.199 1.199 -3.584", "B -1.199 3.584 -1.199", "B -1.199 -3.584 1.199"]}, "lattice_strain": {"method": "r²SCAN in VASP 6.6.1 (our patched build): the doped cell's stress, less the undoped cell's and corrected for the plane waves' cutoff and the forces left on its atoms, over the host's stiffness. This is the strain that would free the cell, to first order, averaged over the dopant's orientations. It includes the free carriers' own effect. The bands below are at the undoped lattice, and the gap's further change is the undoped host's under this strain, in r²SCAN.", "known_error": "Against measured lattices, for 17 dopants in Si, Ge, diamond, GaAs, GaSb and two oxides, the median error in the strain over the dopants' density was 0.25 Å³, or 9%, with every sign right, which passed our check. In those oxides, Nb's in SrTiO₃ was 1% too large, and Sn's in In₂O₃ 37% too small. It has no layered host.", "mean_linear_strain_percent": -0.631, "linear_strain_over_the_dopants'_density_ang3": -5.53, "gap's_further_change_eV": -0.02}, "bands": {"method": "Each method is a self-consistent run in VASP 6.6.1 (our patched build) on the structure above, with a Gaussian smearing of 0.08 eV and no spin–orbit coupling. Our own script unfolds its orbitals by projecting them on the host's Bloch states. A doped cell's band edge is where most of the weight of the host's edge state has gone, so the dopant's own states may lie in the gap beyond it. Where the dopant splits degenerate states, an edge or valley is the mean of those that fold onto one k-point of the cell. Changes are from the same cell with no dopant, and an edge's own shift is against the mean potential at the cores of the host's atoms beyond the dopant's neighbours. A share on an atom is that of the weight within all the atoms' spheres. Carriers count as free where over half of their orbital (or 35%, if that gives a whole number of them) lies on the host's few states nearest the edge, or nearly all on its nearest dozen, and the edge itself holds some. Two filled orbitals that share one such state evenly count as one. The plane waves reach 430 eV, with the PAW files As_GW, B_GW and C_GW. The undoped host's Fermi surface for that many carriers comes from fine k-meshes of its primitive cell, in the same method, at 0 K, and gives the rigid bands' values. The unfolded band's shift and slope at 4 pairs of k-points then give the values with the dopant, and those with the same carriers in a uniform background in its place. Those points lie away from the array's Bragg planes, on HSE06's surface for the nearest of 0.5, 1, 2 or 3 carriers in the cell. An ordered array also slows an orbital just by mixing in the host's states that it folds nearby, as a random alloy wouldn't. So the slope is divided by that which the same mixture of up to 14 of the nearest would have in the rigid bands. The Fermi level and the edges keep the array's repulsion between those states, except among nearly level ones, whose mean is taken. The optical mass is ne²/ε₀ωp², with ωp unscreened, so a measured plasma edge lies lower by about √ε∞. It has no enhancement by phonons. None of these functionals has the carriers' dynamical screening, which narrows a real doped crystal's gap, and only the hybrid has part of their exchange. The array folds host states near the valence edge onto each other, and the dopant's self-consistent potential mixes them. The scattering potential is the root-mean-square matrix element between those that first become nearly level, about 0.48 eV from the edge and 0.66 Å⁻¹ apart, times the cell's volume. Where a second band is nearly level at the same wavevector, the mean includes the element with it too, which may be zero by symmetry. In the Born approximation the rate of scattering between them goes as its square. It isn't a mobility, and says nothing of scattering between other states. It's left out where the dopant mixes them strongly with further levels.", "known_error": "The masses missed our check against measured plasma energies: for 10 pairs of host and dopant, HSE06's median error was 32%, and the meta-GGAs' 19 to 34%. In HSE06, Mo in In₂O₃ got no mass, and counts as a miss. P in Ge was within 1%, Sn in In₂O₃ about 10% too light, C in GaAs 45% too heavy, and Nb in SrTiO₃ 65% too light. Two labs' masses for Al in ZnO themselves differ by a factor of 1.8. The rise of the absorption edge, or of the Fermi level over the valence edge, missed our check: for 10 donors in oxides and GaN, HSE06's was always above the measured one, by a median of 0.24 eV, or 82%, and the meta-GGAs' by 0.23 to 0.29 eV. It had the right order in 39 of the 41 pairs of one lab's samples that differ by over 0.05 eV. The gap's narrowing by carriers missed our check: for Si in β-Ga₂O₃ and Zn in GaAs, HSE06 gave only about 12% of that inferred from measurements, and the meta-GGAs about 5%. In our tests on F in ZnO and Al in Si, a cutoff of 620 eV with finer grids moved the meta-GGAs' change of gap, Fermi level and mass by at most 1%. For Al in 54 atoms of Si, a finer k-mesh moved HSE06's by 3%, 1% and under 1%. The array's shape matters. For 147 dopants in two shapes of cell, scaled to one concentration, r²SCAN's change of gap differed by a median of 0.012 eV (28% of it), and for one in ten by over 0.04 eV, or more than its own size. Between two shapes of cell, for 120 donors and acceptors in r²SCAN, the dopant's effect on the Fermi level differed by a median of 0.006 eV (2% of its depth), and for one in ten by over 0.04 eV (9%). Its effect on the mass differed by under 4% of the mass for nine in ten.", "HSE06, a screened hybrid": {"k_mesh": "2×2×2, shifted off Γ", "spin": "It was run without spin.", "outcome": "Each dopant gives 1 free hole to the host's valence band, or 1.1×10²¹ cm⁻³.", "undoped_gap_eV": 1.825, "gap_change_eV": -0.039, "conduction_edge": {"shift_eV": 0.074, "weight_kept_percent": 99, "on_the_dopant_percent": 0.2}, "valence_edge": {"shift_eV": 0.112, "weight_kept_percent": 98, "on_the_dopant_percent": 1.8}, "free_holes": {"with_the_dopant": {"fermi_level_below_the_valence_edge_eV": 0.377, "fermi_level_below_the_conduction_edge_eV": 2.163, "optical_mass_in_electron_masses": 0.35, "unscreened_plasma_energy_eV": 2.12}, "undoped_in_a_uniform_background": {"gap_change_eV": -0.014, "fermi_level_below_the_valence_edge_eV": 0.392, "optical_mass_in_electron_masses": 0.345, "unscreened_plasma_energy_eV": 2.13}, "undoped_with_rigid_bands": {"fermi_level_below_the_valence_edge_eV": 0.385, "optical_mass_in_electron_masses": 0.348, "unscreened_plasma_energy_eV": 2.13, "states_at_the_fermi_level_per_eV_cm3": 4.7e+21}}, "band_at_the_fermi_surface": {"slope_over_the_undoped_band's": 0.99, "at_each_pair_of_k_points": [0.99, 0.99, 0.99, 0.99], "with_only_the_seven_nearest_put_down_to_the_array": 0.99, "with_the_array's_own_slowing": 0.98, "weight_kept_percent": 97, "on_the_dopant_percent": 1.6, "mostly_in_its_shell": "p", "on_the_replaced_atom_when_undoped_percent": 1.7}, "scattering_potential_for_holes_eV_ang3": 39.0}, "r²SCAN, a meta-GGA": {"k_mesh": "6×6×6, shifted off Γ", "spin": "It was run without spin.", "outcome": "Each dopant gives 1 free hole to the host's valence band, or 1.1×10²¹ cm⁻³.", "undoped_gap_eV": 1.368, "gap_change_eV": -0.004, "conduction_edge": {"shift_eV": 0.068, "weight_kept_percent": 99, "on_the_dopant_percent": 0.2}, "valence_edge": {"shift_eV": 0.072, "weight_kept_percent": 98, "on_the_dopant_percent": 1.9}, "free_holes": {"with_the_dopant": {"fermi_level_below_the_valence_edge_eV": 0.376, "fermi_level_below_the_conduction_edge_eV": 1.74, "optical_mass_in_electron_masses": 0.348, "unscreened_plasma_energy_eV": 2.13}, "undoped_in_a_uniform_background": {"gap_change_eV": 0.019, "fermi_level_below_the_valence_edge_eV": 0.39, "optical_mass_in_electron_masses": 0.343, "unscreened_plasma_energy_eV": 2.14}, "undoped_with_rigid_bands": {"fermi_level_below_the_valence_edge_eV": 0.391, "optical_mass_in_electron_masses": 0.343, "unscreened_plasma_energy_eV": 2.14, "states_at_the_fermi_level_per_eV_cm3": 4.7e+21}, "rigid_bands'_change_with_spin_orbit_coupling": {"fermi_level's_depth_eV": 0.064, "optical_mass_percent": 10}}, "band_at_the_fermi_surface": {"slope_over_the_undoped_band's": 0.98, "at_each_pair_of_k_points": [0.98, 0.99, 0.99, 0.99], "with_only_the_seven_nearest_put_down_to_the_array": 0.98, "with_the_array's_own_slowing": 0.97, "weight_kept_percent": 97, "on_the_dopant_percent": 1.7, "mostly_in_its_shell": "p", "on_the_replaced_atom_when_undoped_percent": 1.7}, "scattering_potential_for_holes_eV_ang3": 38.0}, "TASK, a meta-GGA made for band gaps": {"k_mesh": "6×6×6, shifted off Γ", "spin": "It was run without spin.", "outcome": "Each dopant gives 1 free hole to the host's valence band, or 1.1×10²¹ cm⁻³.", "undoped_gap_eV": 1.579, "gap_change_eV": -0.001, "conduction_edge": {"shift_eV": 0.064, "weight_kept_percent": 99, "on_the_dopant_percent": 0.2}, "valence_edge": {"shift_eV": 0.065, "weight_kept_percent": 97, "on_the_dopant_percent": 1.9}, "free_holes": {"with_the_dopant": {"fermi_level_below_the_valence_edge_eV": 0.424, "fermi_level_below_the_conduction_edge_eV": 2.002, "optical_mass_in_electron_masses": 0.312, "unscreened_plasma_energy_eV": 2.25}, "undoped_in_a_uniform_background": {"gap_change_eV": 0.02, "fermi_level_below_the_valence_edge_eV": 0.44, "optical_mass_in_electron_masses": 0.308, "unscreened_plasma_energy_eV": 2.26}, "undoped_with_rigid_bands": {"fermi_level_below_the_valence_edge_eV": 0.44, "optical_mass_in_electron_masses": 0.307, "unscreened_plasma_energy_eV": 2.26, "states_at_the_fermi_level_per_eV_cm3": 4.2e+21}}, "band_at_the_fermi_surface": {"slope_over_the_undoped_band's": 0.99, "at_each_pair_of_k_points": [0.98, 0.99, 0.99, 0.99], "with_only_the_seven_nearest_put_down_to_the_array": 0.98, "with_the_array's_own_slowing": 0.97, "weight_kept_percent": 97, "on_the_dopant_percent": 1.7, "mostly_in_its_shell": "p", "on_the_replaced_atom_when_undoped_percent": 1.8}, "scattering_potential_for_holes_eV_ang3": 40.0}, "LAK, a meta-GGA made for gaps and bonding": {"k_mesh": "6×6×6, shifted off Γ", "spin": "It was run without spin.", "outcome": "Each dopant gives 1 free hole to the host's valence band, or 1.1×10²¹ cm⁻³.", "undoped_gap_eV": 1.719, "gap_change_eV": -0.011, "conduction_edge": {"shift_eV": 0.074, "weight_kept_percent": 99, "on_the_dopant_percent": 0.2}, "valence_edge": {"shift_eV": 0.084, "weight_kept_percent": 98, "on_the_dopant_percent": 1.9}, "free_holes": {"with_the_dopant": {"fermi_level_below_the_valence_edge_eV": 0.372, "fermi_level_below_the_conduction_edge_eV": 2.08, "optical_mass_in_electron_masses": 0.358, "unscreened_plasma_energy_eV": 2.1}, "undoped_in_a_uniform_background": {"gap_change_eV": 0.018, "fermi_level_below_the_valence_edge_eV": 0.385, "optical_mass_in_electron_masses": 0.353, "unscreened_plasma_energy_eV": 2.11}, "undoped_with_rigid_bands": {"fermi_level_below_the_valence_edge_eV": 0.386, "optical_mass_in_electron_masses": 0.352, "unscreened_plasma_energy_eV": 2.11, "states_at_the_fermi_level_per_eV_cm3": 4.8e+21}}, "band_at_the_fermi_surface": {"slope_over_the_undoped_band's": 0.98, "at_each_pair_of_k_points": [0.98, 0.99, 0.99, 0.99], "with_only_the_seven_nearest_put_down_to_the_array": 0.98, "with_the_array's_own_slowing": 0.97, "weight_kept_percent": 97, "on_the_dopant_percent": 1.7, "mostly_in_its_shell": "p", "on_the_replaced_atom_when_undoped_percent": 1.7}, "scattering_potential_for_holes_eV_ang3": 38.0}, "agreement": "The methods agree on the number of free carriers. At the undoped lattice the gap narrows in HSE06 and LAK, and changes by no more than 0.01 eV in r²SCAN and TASK. Against the rigid bands', the optical mass changes by no more than 8% in HSE06, r²SCAN, TASK and LAK."}, "run_times": ["PBEsol relaxation of a doped cell in VASP, 6 runs (64 atoms): 306 to 511 s each on 8 vCPUs (AMD EPYC, Intel Xeon).", "r²SCAN relaxation of a doped cell in VASP (64 atoms): 401 s on 16 vCPUs (AMD EPYC).", "r²SCAN relaxation of a doped cell in VASP (64 atoms): 895 s on 32 vCPUs (AMD EPYC).", "r²SCAN bands of the doped cell in VASP (64 atoms): 461 s on 16 vCPUs (Intel Xeon).", "r²SCAN stress of the doped cell in VASP (64 atoms): 483 s on 16 vCPUs (AMD EPYC).", "r²SCAN stress of the undoped cell in VASP (64 atoms): 303 s on 16 vCPUs (AMD EPYC).", "r²SCAN bands of the undoped cell in VASP (64 atoms): 397 s on 16 vCPUs (AMD EPYC).", "r²SCAN bands of the undoped cell with carriers in a uniform background in VASP (64 atoms): 398 s on 16 vCPUs (AMD EPYC).", "TASK bands of the doped cell in VASP (64 atoms): 562 s on 16 vCPUs (Intel Xeon).", "TASK bands of the undoped cell in VASP (64 atoms): 312 s on 16 vCPUs (Intel Xeon).", "TASK bands of the undoped cell with carriers in a uniform background in VASP (64 atoms): 289 s on 16 vCPUs (AMD EPYC).", "LAK bands of the doped cell in VASP (64 atoms): 597 s on 16 vCPUs (Intel Xeon).", "LAK bands of the undoped cell in VASP (64 atoms): 286 s on 16 vCPUs (AMD EPYC).", "LAK bands of the undoped cell with carriers in a uniform background in VASP (64 atoms): 290 s on 16 vCPUs (AMD EPYC).", "HSE06 bands of the doped cell in VASP (64 atoms): 720 s on 32 vCPUs (Intel Xeon).", "HSE06 bands of the undoped cell in VASP (64 atoms): 1,208 s on 32 vCPUs (AMD EPYC).", "HSE06 bands of the undoped cell with carriers in a uniform background in VASP (64 atoms): 798 s on 32 vCPUs (Intel Xeon)."]}